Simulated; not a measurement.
{"formula": "Y4RuZn", "space_group": "C2/c", "property": "relaxed structure and formation energy", "method": {"name": "r²SCAN", "program": "dft", "known_error": "On alloys and other crystals with few anions or none in our tests, it missed measured formation enthalpies by 0.05 eV per atom and volumes by 1.5% on average. Its competing phases and elements may have used any of our builds. Put on one zero, their energies agreed within 0.13 meV per atom in nine of ten, but about one magnetic run in fifty ended in another state."}, "notes": ["A learned potential took the relaxation's first steps, and DFT finished it. No distortion of lower symmetry was looked for, except any that an order of spins or orbitals brings, so the crystal may be unstable against one.", "The hull is built from a list of measured and predicted phases of these elements, in the same method. Most of those were relaxed by a learned potential and then loosely by DFT, which in a few left the potential's cell as it was.", "In our tests the cohesive energies of 22 transition metals missed by 0.4 eV per atom on average, and a compound carries its elements' errors in proportion.", "The states at the Fermi level are averaged over about 0.1 eV.", "A label such as Y1 counts that element's sites, in the structure's order.", "The formation energy is relative to hcp Y (ferromagnetic in r²SCAN, unlike the real metal; the moments lower that metal by about 40 meV per Y atom), hcp Ru and hcp Zn."], "caution": "Some of these results are doubtful; see the notes after them.", "structure": {"cell": {"a": 8.382, "b": 12.359, "c": 6.287, "beta": 104.43}, "sites": [["Y", "8f", 0.1041, 0.1697, 0.0351], ["Y", "8f", 0.2042, 0.419, 0.4191], ["Ru", "4e", 0, 0.0027, 0.25], ["Zn", "4e", 0, 0.6303, 0.25]], "relaxed_in": "r²SCAN", "before_relaxation": {"source": "a calculated one from the Alexandria database", "space_group": "C2/c", "cell": {"a": 8.472, "b": 12.441, "c": 6.25, "beta": 105.47}, "sites": [["Y", "8f", 0.1031, 0.1727, 0.039], ["Y", "8f", 0.2071, 0.4194, 0.413], ["Ru", "4e", 0, 0.002, 0.25], ["Zn", "4e", 0, 0.6267, 0.25]]}}, "values": {"formation_energy_eV_per_atom": -0.286, "energy_above_hull_meV_per_atom": 38, "cohesive_energy_eV_per_atom": 4.33, "band_gap_eV": 0.0, "states_at_fermi_level_per_eV_per_atom": 0.81, "unenhanced_sommerfeld_coefficient_mJ_per_K2_per_mol_of_atoms": 1.9, "density_g_per_cm3": 5.5, "volume_Å3_per_atom": 26.28, "magnetic_order": "ferromagnetic", "kind_of_order_is_decided_in_this_method": false, "net_moment_μB_per_formula_unit": 0.24, "dimensions_of_bonding": 3, "is_polar": false, "nearest_neighbours_Å": {"Y–Ru": 2.73, "Y–Zn": 3.05}, "neighbours": {"Y1": "2 Ru at 2.73 and 2.78 Å, 2 Zn at 3.05 and 3.29 Å and 8 Y at 3.26 to 3.87 Å", "Y2": "2 Ru at 2.97 and 3.11 Å, 2 Zn at 3.07 and 3.16 Å and 8 Y at 3.43 to 3.87 Å", "Ru": "8 Y at 2.73 to 3.11 Å and 2 Ru at 3.14 Å", "Zn": "8 Y at 3.05 to 3.29 Å"}, "lowest_mixture_of_other_formulas": [{"formula": "Y3Ru", "space_group": "Pnma", "share_of_atoms": 0.667, "formation_energy_eV_per_atom": -0.293, "structure_is_from": "the Materials Project"}, {"formula": "YZn", "space_group": "Pm-3m", "share_of_atoms": 0.333, "formation_energy_eV_per_atom": -0.385, "structure_is_from": "the Materials Project"}], "energy_above_that_mixture_meV_per_atom": 38}, "notes_on_the_results": {"notes": ["Another structure of this formula, one built by analogy with a form of Y₄RuCd, in space group F-43m, lies 4 meV per atom above the crystal, which counts as a tie, and its volume is about 4% smaller.", "The magnetic order is undecided, since a rougher run with opposed spins, which are slight within the atomic spheres, ended near or below parallel spins and wasn't followed up. DFT often gives a metal weak moments that the real one lacks, so this one's may not be real."]}, "run_times": {"relaxation_and_ground_state": ["The learned potential PET-MAD, first guess at the structure, which DFT may not use (12 atoms): 16 s on 4 vCPUs (AMD EPYC).", "r²SCAN single point, 2 runs (12 atoms): 19 s (120 k-points, light settings) and 51 s (30 k-points, spin-polarised) on 4 vCPUs (Intel Xeon).", "r²SCAN single point, 9 runs (12 atoms, spin-polarised): from 10 s to 63 s (both of those: 120 k-points, light settings) on 16 vCPUs, summing to 4.8 min.", "r²SCAN relaxation (12 atoms, 150 k-points, spin-polarised, 7 steps): 61 s on 16 vCPUs (AMD EPYC).", "r²SCAN single point with band energies (12 atoms, 288 k-points, bands at 222 k-points, spin-polarised): 54 s on 16 vCPUs (AMD EPYC).", "Together these used 1.9 vCPU-hours."]}}